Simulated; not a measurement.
{"material": "amorphous Si₅₉Al₄₁ oxynitride with 54% N", "family": "silicate glasses and oxynitrides", "design": {"base": "Si", "second": "Al", "second_percent": 41, "third": null, "third_percent": 0, "fourth": null, "fourth_percent": 0, "nitrogen": 54}, "nominal_atomic_percent": {"Al": 16.99, "N": 31.62, "O": 26.94, "Si": 24.45}, "method": "One cell of this glass, which learned potentials quenched from the melt and DFT then relaxed. One cell's values scatter about the glass's. Springs kept the hot anions from pairing. So fast a quench leaves more disorder than a real glass has, and the composition may really crystallise or unmix. VASP then calculated the cells in r²SCAN+rVV10 at one k-point, without spin. A cell counts as relaxed if no force is over 0.15 eV/Å. A learned potential proposes how the ions follow a strain or a field, and directions in which it slides are pinned. That can leave one cell's modulus a fifth too high. The moduli are Voigt's averages, an upper bound. Neighbours are counted within 1.32 times the cation's usual distance to its three nearest anions, and their means are over the cations. The mean bond length averages each kind of bond's median. The formation energy is from the elements' crystals and molecules, whose runs had their own cutoff and k-meshes, with no correction. The electrons' responses are plain r²SCAN's. The spectrum is of independent electrons on a finer mesh, with the empty bands raised by HSE06's shift. Tauc's line is fitted where α is 30,000 to 200,000 per cm, and no gap is given where it ends well below the cells' lowest transitions. The index is at 633 nm, from ε∞ in a finite field, with that spectrum's dispersion.", "check_against_measurements": {"summary": "Against measurements on dense films and bulk glasses of oxides and oxynitrides, this method's mean error, and its root-mean-square error in a change, were: density 1% low and 5% (45 cases); Young's modulus 18% low and 21% (29 cases); index 1% high and 3% (34 cases); dielectric constant κ 3% low and 37% (76 cases); Tauc gap 13% low and 23% (31 cases, and 1 with no value). Over amorphous materials of all sorts, they were 1% high and 2% for 50 bond lengths, and 1% high and 13% for 53 coordination numbers. No formation energy or thermal conductivity was compared.", "properties": {"density": {"bar": "met", "least_change_taken_as_resolved": "12%"}, "Young's modulus": {"bar": "missed, with an error in a change of 21% (23% among films), against a bar of 11% and 64% for predicting no change", "least_change_taken_as_resolved": "26%"}, "refractive index": {"bar": "missed, with an error in a change of 4.1% among films, against a bar of 3.5% and 19% for predicting no change", "least_change_taken_as_resolved": "7%"}, "dielectric constant κ": {"bar": "missed, with an error in a change of 37% (45% among films), against a bar of 15% and 90% for predicting no change", "least_change_taken_as_resolved": "45%"}, "Tauc gap": {"bar": "missed, with an error in a change of 23%, against a bar of 9% and 39% for predicting no change", "least_change_taken_as_resolved": "26%"}, "mean bond length": {"bar": "missed, with an error in a change of 2.7% among films, against a bar of 2% and 22% for predicting no change", "least_change_taken_as_resolved": "4%"}, "mean coordination number": {"bar": "missed, with an error in a change of 13% (15% among films), against a bar of 10% and 69% for predicting no change", "least_change_taken_as_resolved": "17%"}}}, "atoms_in_the_cell": {"Al": 17, "N": 31, "O": 27, "Si": 24}, "density_g_per_cm3": 2.97, "youngs_modulus_gpa": 181.608, "mean_coordination": 4.122, "mean_bond_length_angstrom": 1.768, "formation_energy_ev_per_atom": -1.952, "bulk_modulus_gpa": 128.824, "shear_modulus_gpa": 71.779, "failures": [], "structure_from_the_learned_potential": {"cubic_cell_side_angstrom": 10.392, "positions_angstrom": {"Al": [[1.756, 5.762, 2.342], [7.715, 8.81, 9.877], [4.957, 4.018, 5.371], [2.259, 5.499, 6.791], [6.471, 3.36, 8.044], [4.566, 9.786, 3.53], [8.097, 3.997, 5.315], [8.522, 1.518, 9.588], [9.432, 7.76, 8.001], [9.113, 2.166, 2.728], [1.387, 0.695, 8.926], [1.867, 0.995, 5.821], [6.23, 8.276, 1.46], [2.834, 8.434, 5.467], [7.174, 9.184, 6.97], [0.586, 5.444, 9.51], [4.708, 7.93, 8.587]], "N": [[4.518, 5.936, 0.204], [3.06, 7.923, 9.48], [3.524, 2.133, 1.99], [3.187, 10.187, 5.982], [3.038, 9.983, 2.404], [5.455, 9.714, 7.736], [4.221, 8.216, 4.322], [8.222, 2.191, 4.766], [8.291, 5.659, 4.457], [2.119, 1.954, 7.666], [5.167, 6.311, 7.886], [9.816, 7.68, 6.26], [0.194, 9.46, 1.997], [4.682, 3.552, 8.793], [1.421, 8.48, 4.267], [1.656, 0.708, 0.288], [5.671, 0.239, 4.869], [2.093, 2.45, 4.708], [7.986, 8.785, 1.297], [2.486, 7.34, 6.941], [8.113, 0.325, 3.085], [0.564, 1.754, 2.576], [9.033, 1.226, 0.932], [5.821, 8.489, 10.004], [7.024, 0.389, 10.096], [0.158, 0.181, 5.607], [5.088, 5.774, 5.038], [1.122, 4.529, 8.039], [7.128, 7.455, 6.252], [8.993, 8.405, 4.081], [6.628, 4.336, 6.457]], "O": [[4.222, 0.459, 10.175], [5.103, 2.908, 4.084], [7.978, 0.147, 6.033], [3.431, 5.801, 2.949], [9.404, 4.897, 10.033], [10.072, 3.988, 4.455], [3.527, 4.081, 6.545], [7.747, 2.293, 8.271], [1.16, 9.522, 8.218], [4.781, 1.851, 6.921], [1.712, 4.035, 2.897], [6.334, 1.822, 1.93], [1.849, 5.592, 0.393], [6.77, 4.739, 9.314], [2.227, 7.534, 1.694], [9.971, 2.627, 6.601], [0.032, 6.001, 2.595], [8.443, 9.247, 8.292], [5.765, 9.804, 2.156], [7.201, 6.004, 0.971], [8.681, 3.857, 2.397], [1.705, 5.327, 5.176], [5.54, 4.157, 1.927], [0.488, 7.175, 8.916], [10.308, 1.831, 8.912], [8.244, 7.046, 9.219], [5.607, 6.912, 2.48]], "Si": [[3.648, 2.838, 7.637], [0.279, 0.675, 1.319], [2.983, 6.834, 0.336], [2.075, 2.367, 2.957], [5.093, 2.707, 2.488], [5.551, 10.161, 9.532], [10.375, 8.855, 5.096], [9.311, 1.292, 5.852], [1.835, 8.054, 8.317], [7.251, 0.724, 4.551], [3.171, 0.654, 1.07], [8.498, 7.19, 5.198], [1.72, 8.91, 2.65], [1.308, 3.941, 4.542], [8.99, 9.189, 2.601], [0.639, 2.928, 7.844], [9.358, 5.025, 3.275], [7.224, 0.447, 1.508], [8.0, 5.631, 9.999], [4.736, 0.274, 6.339], [5.062, 5.172, 9.132], [5.665, 5.622, 1.434], [4.46, 6.696, 3.81], [6.046, 6.108, 6.402]]}}, "structure_relaxed_by_dft": {"cubic_cell_side_angstrom": 10.377, "positions_angstrom": {"Al": [[1.741, 5.757, 2.32], [7.705, 8.796, 9.863], [4.949, 3.992, 5.36], [2.273, 5.48, 6.787], [6.463, 3.332, 8.022], [4.563, 9.772, 3.515], [8.064, 3.997, 5.302], [8.5, 1.5, 9.554], [9.464, 7.791, 8.016], [9.088, 2.154, 2.711], [1.38, 0.673, 8.903], [1.859, 0.996, 5.802], [6.219, 8.267, 1.459], [2.832, 8.42, 5.468], [7.172, 9.166, 6.97], [0.597, 5.422, 9.51], [4.706, 7.912, 8.575]], "N": [[4.52, 5.929, 0.203], [3.068, 7.924, 9.478], [3.516, 2.141, 1.969], [3.173, 10.168, 6.0], [3.029, 9.985, 2.409], [5.448, 9.69, 7.727], [4.213, 8.205, 4.316], [8.19, 2.196, 4.79], [8.264, 5.662, 4.448], [2.127, 1.94, 7.665], [5.147, 6.295, 7.873], [9.785, 7.685, 6.261], [0.192, 9.455, 1.996], [4.688, 3.529, 8.801], [1.416, 8.482, 4.272], [1.649, 0.712, 0.278], [5.652, 0.234, 4.859], [2.088, 2.451, 4.693], [7.971, 8.798, 1.293], [2.5, 7.322, 6.939], [8.101, 0.339, 3.088], [0.556, 1.762, 2.565], [9.01, 1.212, 0.921], [5.817, 8.474, 9.993], [7.004, 0.405, 10.069], [0.149, 0.193, 5.606], [5.064, 5.751, 5.019], [1.139, 4.514, 8.034], [7.095, 7.448, 6.237], [8.977, 8.398, 4.077], [6.604, 4.328, 6.443]], "O": [[4.21, 0.453, 10.153], [5.095, 2.881, 4.073], [7.957, 0.139, 6.026], [3.421, 5.809, 2.909], [9.398, 4.873, 10.021], [10.046, 3.992, 4.451], [3.529, 4.067, 6.544], [7.754, 2.269, 8.213], [1.115, 9.477, 8.216], [4.789, 1.845, 6.909], [1.708, 4.04, 2.888], [6.333, 1.817, 1.915], [1.86, 5.584, 0.398], [6.78, 4.73, 9.282], [2.208, 7.538, 1.692], [9.991, 2.632, 6.585], [0.019, 5.994, 2.579], [8.442, 9.255, 8.294], [5.76, 9.792, 2.155], [7.195, 6.008, 0.963], [8.649, 3.844, 2.399], [1.711, 5.325, 5.174], [5.551, 4.152, 1.933], [0.509, 7.14, 8.912], [10.288, 1.815, 8.897], [8.256, 7.047, 9.21], [5.603, 6.906, 2.478]], "Si": [[3.655, 2.827, 7.642], [0.276, 0.678, 1.311], [2.996, 6.837, 0.351], [2.071, 2.375, 2.944], [5.09, 2.696, 2.471], [5.543, 10.144, 9.515], [10.353, 8.854, 5.096], [9.287, 1.305, 5.863], [1.847, 8.027, 8.313], [7.23, 0.73, 4.551], [3.16, 0.658, 1.061], [8.473, 7.187, 5.195], [1.714, 8.906, 2.653], [1.298, 3.944, 4.537], [8.976, 9.185, 2.602], [0.651, 2.915, 7.844], [9.329, 5.024, 3.27], [7.234, 0.443, 1.491], [7.998, 5.622, 9.98], [4.726, 0.264, 6.333], [5.063, 5.156, 9.12], [5.659, 5.614, 1.433], [4.447, 6.684, 3.802], [6.021, 6.095, 6.385]]}}, "run_times": ["melt and quench on the learned potential PET-MAD-S 1.6 (with VASP's single points, to correct its pressure), 6 runs (94 to 99 atoms): 6,907 to 8,104 s each on 4 vCPUs (AMD EPYC).", "r²SCAN+rVV10 relaxation in VASP, 6 runs (94 to 99 atoms): 170 to 372 s each on 16 vCPUs (AMD EPYC, Intel Xeon).", "r²SCAN response to a field in VASP, 4 runs (99 atoms): 734 to 982 s each on 16 vCPUs (AMD EPYC).", "r²SCAN+rVV10 force constants in VASP, 4 runs (99 atoms): 424 to 783 s each on 16 vCPUs (AMD EPYC).", "r²SCAN+rVV10 elastic constants in VASP, 6 runs (94 to 99 atoms): 501 to 1,068 s each on 16 vCPUs (AMD EPYC, Intel Xeon).", "HSE06 levels in VASP, 4 runs (99 atoms): 110 to 130 s each on 16 vCPUs (AMD EPYC).", "r²SCAN optical spectrum in VASP, 4 runs (99 atoms): 496 to 602 s each on 16 vCPUs (AMD EPYC)."]}